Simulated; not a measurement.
{"material": "amorphous Sb₃₄As₂₂Se₄₄", "nominal_atomic_percent": {"As": 22.0, "Sb": 34.0, "Se": 44.0}, "how_its_cells_were_made": "A learned potential (a NEP) cooled 6 melts of about 100 atoms (starting temperature 1200 K) at 0.7 K/ps, under 0.3 GPa, and another, PET-MAD, annealed them. VASP, in r²SCAN+rVV10 without spin, then relaxed each glass's atoms and volume at 0 K. The melts were cooled under a load, which was chosen to bring six trial glasses near their measured densities. So fast a quench leaves more disorder than a real glass has, and the composition may really crystallise or unmix.", "cell": "Number 4 of 6. One cell's values scatter about the glass's.", "atoms_in_the_cell": {"As": 22, "Sb": 34, "Se": 44}, "structure": {"method": "A learned potential's quench, last relaxed in r²SCAN+rVV10 by our DFT code.", "cubic_cell_side_angstrom": 14.405, "positions_angstrom": {"As": [[2.53, 5.6, 12.61], [2.67, 10.66, 6.46], [4.25, 5.38, 10.88], [2.48, 12.89, 5.44], [2.75, 10.33, 10.27], [6.41, 3.32, 12.68], [7.1, 8.47, 5.01], [1.48, 8.24, 10.24], [4.6, 1.88, 13.72], [4.77, 7.76, 5.56], [9.05, 11.85, 7.02], [7.11, 10.21, 6.84], [1.67, 7.95, 12.64], [2.77, 2.39, 6.88], [6.08, 11.34, 4.8], [3.64, 9.42, 12.38], [7.55, 13.51, 8.18], [3.3, 1.48, 4.6], [10.0, 11.07, 9.24], [9.8, 5.93, 0.08], [4.86, 13.18, 5.9], [4.03, 9.91, 4.54]], "Sb": [[14.06, 3.7, 6.99], [1.98, 5.43, 4.5], [5.61, 4.87, 7.26], [9.53, 1.88, 12.76], [6.71, 1.15, 5.82], [12.69, 13.37, 14.31], [12.86, 4.04, 1.95], [13.38, 7.78, 2.51], [8.4, 9.5, 12.95], [5.22, 12.11, 8.31], [0.23, 9.63, 5.77], [5.41, 7.68, 11.31], [11.39, 5.93, 8.58], [8.67, 8.23, 2.33], [1.71, 0.01, 7.65], [7.67, 7.81, 9.34], [10.14, 1.44, 4.68], [13.32, 8.8, 9.79], [5.14, 12.37, 14.21], [8.48, 12.79, 10.65], [3.19, 5.99, 8.48], [1.46, 2.87, 3.27], [10.61, 7.26, 5.17], [1.22, 12.44, 11.17], [12.16, 12.71, 9.24], [10.8, 1.98, 8.61], [5.04, 8.51, 0.88], [11.82, 5.22, 12.77], [9.27, 12.39, 1.19], [6.18, 1.1, 1.48], [2.85, 6.11, 1.8], [1.92, 0.27, 14.29], [2.22, 2.35, 10.86], [0.46, 11.69, 2.55]], "Se": [[13.16, 11.46, 11.39], [13.79, 6.72, 8.2], [10.1, 9.59, 4.0], [14.25, 1.75, 5.34], [11.09, 0.13, 6.78], [13.35, 2.4, 9.13], [12.75, 11.08, 1.16], [4.95, 2.4, 8.01], [13.87, 6.1, 4.46], [3.26, 3.68, 1.25], [10.14, 11.55, 13.22], [11.03, 0.29, 10.67], [7.43, 5.21, 9.15], [10.49, 8.27, 0.33], [14.09, 6.0, 0.71], [7.41, 1.72, 11.18], [4.55, 14.21, 12.46], [10.04, 3.99, 11.34], [12.36, 3.02, 14.02], [11.48, 4.3, 6.51], [5.33, 6.66, 2.65], [8.16, 6.33, 5.35], [13.58, 11.8, 4.82], [7.45, 13.74, 14.22], [6.35, 6.95, 13.61], [8.52, 3.06, 5.88], [6.74, 10.83, 11.21], [9.49, 7.77, 11.24], [10.5, 5.15, 2.26], [1.21, 9.06, 2.71], [1.74, 12.06, 13.71], [10.76, 0.07, 1.29], [8.28, 14.19, 4.0], [4.48, 8.26, 7.96], [4.37, 13.5, 2.0], [0.89, 4.6, 11.15], [5.29, 2.68, 4.11], [14.06, 10.67, 8.15], [10.42, 8.18, 7.59], [7.03, 10.12, 1.5], [7.98, 3.17, 0.16], [14.23, 0.21, 1.6], [0.47, 0.96, 12.27], [3.66, 13.98, 9.33]]}}, "density": {"method": "The volume that VASP's r²SCAN+rVV10 gave after the learned potential's quench.", "known_error": "It was about 4% under the measured density in 32 chalcogenide glasses and films.", "g_per_cm3": 5.15}, "thermal_conductivity": {"method": "Calculated by the harmonic theory of Allen and Feldman, in r²SCAN+rVV10 without spin, by our plane-wave PAW DFT code. That relaxed the cell's atoms again at its volume, to 0.003 eV/Å, and found its force constants by perturbation theory, at 300 eV and Γ. They were interpolated to 4×4×4 wavevectors, with the long-ranged forces of the Born charges. A mode's diffusivity sums its couplings to the others by the heat flux, and we gave that sum's delta function a Gaussian's standard deviation of 0.35 meV, which is four spacings of the lower half of the modes. The modes have Bose–Einstein statistics, and the structure is frozen at every temperature. Anharmonicity, the long free paths of sound waves, any electrons' heat and a film's interfaces are left out.", "known_error": "It usually reads low, and it failed its check on changes. For about 35 chalcogenide glasses and films at room temperature, it gave a median of about 0.75 of the measured value, and 0.6 to 1.15 for eight in ten. Most bulk selenides read about 0.7, as did Ge₂Sb₂Te₅, the best-measured film, while one laboratory's films and two Te-rich glasses mostly read high. It followed the changes among bulk Ge–Ga–Se glasses, but among like tellurides it did worse than assuming none. Other temperatures are unchecked, and many such glasses soften or crystallise below 600 K.", "at_300_k_w_per_m_k": 0.157, "along_x_y_and_z_at_300_k_w_per_m_k": [0.161, 0.164, 0.147], "by_temperature_w_per_m_k": {"100 K": 0.143, "150 K": 0.151, "200 K": 0.155, "250 K": 0.156, "300 K": 0.157, "400 K": 0.158, "500 K": 0.159, "600 K": 0.159}}, "dielectric_response": {"method": "Perturbation theory in r²SCAN+rVV10 by our DFT code, on one shifted k-point, with the ions' part from the harmonic modes at Γ. One soft mode can dominate that part in a cell.", "known_error": "These weren't checked against measurements, and defect levels in a quenched cell's gap can inflate them. In 99 chalcogenide cells the electronic constant was a median 6% above that of a method in VASP, and the static one 9%. In this cell, the program warned that the k-points may be too few for this response.", "electronic_dielectric_constant": 13.0, "static_dielectric_constant": 26.4, "mean_born_charges_e": {"As": 0.05, "Sb": 2.67, "Se": -2.09}}, "run_times": ["r²SCAN+rVV10 relaxation, perturbation theory with a field and Allen–Feldman sums in our DFT code (100 atoms): 1,082 s on 16 vCPUs (AMD EPYC)."]}